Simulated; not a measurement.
{"formula": "Ti2MnCoPt2Al2", "space_group": "P-4m2", "property": "orbital make-up of the electronic states", "method": {"name": "r²SCAN, with Löwdin's projections of the states", "program": "our DFT code", "known_error": "In our tests on 61 crystals, our DFT code and VASP agreed within 0.05 eV on a centre and 1 point on a share nine times in ten, but another choice of orbitals often changes a share by 10 to 60% of itself, and typically moves a centre by 0.1 eV, or by 0.3 for an early metal's d and 0.7 for a metal's p."}, "notes": ["Our DFT code projects the states on free atoms' orbitals, made orthogonal by Löwdin's method, and our own script averages over energy, so counts and shares are approximate.", "A shell's centre is the mean energy of the middle 80% of its filled states, over all its element's atoms, and its marks are the means around their 10% and 90% points. Its count includes its share of the bonds, so a formally empty shell has one too.", "Energies are from the Fermi level, and states are counted down to −12 eV, or −17 for Ti 3d and Al 3p. A shell may have gaps between its marks, so its centre is a mean and needn't be a level. Weight in a distant band can pull a mark far out, and the centre too.", "Densities of states are of both spins, and are converged to about 5%, except beside narrow peaks and in dips. Those at the Fermi level are averaged over about 0.1 eV, so beside a steep edge they take in its tail.", "The rest of the states lies in shells that aren't named, such as most elements' outer s, or in no orbital, as between the atoms. Most metals' empty p shells aren't projected on, so their neighbours' counts and shares take in part of that weight.", "These states are calculated without spin–orbit coupling, which would split Pt 5d.", "The remaining notes are on the crystal's structure and ground state.", "r²SCAN puts the magnetic metals Cr, Fe and Co too low in energy beside many of their compounds, so one that has been made can seem unstable, most of all where that element is among its competing phases.", "r²SCAN can give a metal moments that are too large, or that the real one lacks, and can choose the wrong order."], "structure": {"cell": {"a": 4.259, "c": 6.082}, "sites": [["Ti", "2g", 0, 0.5, 0.2478], ["Mn", "1a", 0, 0, 0], ["Co", "1c", 0.5, 0.5, 0.5], ["Pt", "1b", 0.5, 0.5, 0], ["Pt", "1d", 0, 0, 0.5], ["Al", "2g", 0, 0.5, 0.7487]], "relaxed_in": "r²SCAN", "starting_structure": "a calculated one from the Open Quantum Materials Database"}, "values": {"filled_shells": {"Ti 3d": {"electrons_per_atom": 2.9, "centre_eV": -2.95, "lower_mark_eV": -6.1, "upper_mark_eV": -1.0}, "Mn 3d": {"electrons_per_atom": 6.1, "centre_eV": -1.62, "lower_mark_eV": -3.7, "upper_mark_eV": -1.0}, "Co 3d": {"electrons_per_atom": 7.8, "centre_eV": -2.64, "lower_mark_eV": -4.6, "upper_mark_eV": -1.5}, "Pt 5d": {"electrons_per_atom": 8.9, "centre_eV": -5.1, "lower_mark_eV": -6.4, "upper_mark_eV": -3.1}, "Al 3p": {"electrons_per_atom": 2.6, "centre_eV": -4.15, "lower_mark_eV": -7.1, "upper_mark_eV": -1.5}}, "states_at_the_fermi_level_per_eV_per_atom": 0.15, "mean_states_per_eV_per_atom_in_ranges_from_the_fermi_level": {"−1.5 to 0 eV": 0.57, "−0.3 to 0 eV": 0.13, "0 to 0.3 eV": 0.22, "0 to 1.5 eV": 1.04}, "shares_at_the_fermi_level_percent": {"Ti 3d": 42, "Pt 5d": 21, "Al 3p": 12, "Mn 3d": 9, "Co 3d": 5, "the rest": 11}, "states_at_the_fermi_level_per_eV_per_atom_of_its_element": {"Ti 3d": 0.24, "Mn 3d": 0.1, "Co 3d": 0.06, "Pt 5d": 0.12, "Al 3p": 0.07}}, "ground_state": {"method": "r²SCAN", "program": "our DFT code", "energy_above_hull_meV_per_atom": 28, "magnetic_order": "antiferromagnetic"}, "notes_on_the_results": {"notes": ["Within 1.5 eV of the Fermi level the density of states, per eV and atom and averaged over about 0.1 eV, is highest (1.75) at the upper end of that range. Within 1.5 eV of the Fermi level it is lowest (0.12) at −0.15 eV."]}, "run_times": {"this_property": ["Our DFT code, r²SCAN single point with density of states (16 atoms, 7×7×7 k-mesh, 12×12×12 k-mesh for the density of states, spin-polarised): 2.4 min on 16 vCPUs (AMD EPYC)."]}}